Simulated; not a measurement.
{"formula": "YPd2In", "space_group": "Fm-3m", "property": "vacancy", "of": {"defect": "Pd vacancy", "charge": 0}, "method": {"name": "r²SCAN supercell, relaxed in a fixed cell", "program": "dft", "known_error": "In 25 pure metals the vacancy's energy was 0.3 eV from the measured one on average and up to 1.1 eV off; no alloy or metallic compound was checked, and of magnetic compounds only two oxides, whose O vacancies were 0.3 and 0.9 eV too high."}, "notes": ["It is in a supercell of 48 atoms that repeats every 9.5 Å.", "In the compound the chemical potential of Pd is at most its element's, and wherever it is lower, the vacancy costs less by as much.", "The remaining notes are on the crystal's structure and ground state.", "A real form can lie above another if it is made at high pressure or temperature. DFT can also misrank two forms, as r²SCAN puts rutile above anatase, and hcp Co above bcc."], "values": {"formation_energy_with_its_atom_put_in_its_element_eV": 1.08, "the_same_with_no_atom_moved_eV": 1.21, "element_as": "fcc Pd (space group Fm-3m, ferromagnetic in r²SCAN, unlike the real metal; the moments lower that metal by about 10 meV per Pd atom)", "change_of_net_moment_muB": 0.0}, "structure": {"cell": {"a": 6.751}, "sites": [["Y", "4a", 0, 0, 0], ["Pd", "8c", 0.25, 0.25, 0.25], ["In", "4b", 0.5, 0.5, 0.5]], "relaxed_in": "r²SCAN", "starting_structure": "a calculated one from the Materials Project"}, "ground_state": {"method": "r²SCAN", "program": "dft", "energy_above_hull_meV_per_atom": 10, "magnetic_order": "none"}, "notes_on_the_results": {"notes": ["Relaxing moves the nearest atoms: 4 Y by 0.13 Å inwards on average; 4 In by 0.06 Å outwards; 6 Pd by 0.03 Å outwards.", "A learned potential (PET-OMat) gave DFT its first guess, and found no other low minimum by pushing the atoms around this vacancy.", "The remaining notes are on the crystal's structure and ground state.", "The crystal lies 10 meV per atom above another structure of this formula, one built by analogy in space group P6_3/mmc."]}, "run_times": {"this_property": ["The learned potential PET-OMat, relaxations of a supercell with a vacancy (47 atoms, 1 defect position): 25 s on 16 vCPUs (Intel Xeon).", "r²SCAN relaxation in a fixed cell, 2 runs (18 k-points, 4 steps): 39 s (48 atoms) and 40 s (47 atoms) on 16 vCPUs (Intel Xeon).", "r²SCAN single point, 4 runs (47 atoms): from 26 s (18 k-points) to 2.9 min (144 k-points) on 16 vCPUs (Intel Xeon), summing to 5.7 min.", "r²SCAN single point, 2 runs (4 atoms): 5 s (6×6×6 k-mesh) and 7 s (12×12×12 k-mesh) on 4 vCPUs (Intel Xeon).", "Together these used 2.0 vCPU-hours.", "Its runs, timed or not, include those on the perfect crystal, but not any shared ones behind its element's energy."]}}